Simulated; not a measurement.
{"formula": "BaCu3Zn2", "space_group": "Cmcm", "property": "relaxed structure and formation energy", "method": {"name": "r²SCAN", "program": "dft", "known_error": "On alloys and other crystals with few anions or none in our tests, it missed measured formation enthalpies by 0.05 eV per atom and volumes by 1.5% on average. Its competing phases and elements may have used any of our builds. Put on one zero, their energies agreed within 0.13 meV per atom in nine of ten, but about one magnetic run in fifty ended in another state."}, "notes": ["A learned potential took the relaxation's first steps, and DFT finished it. No distortion of lower symmetry was looked for, except any that an order of spins or orbitals brings, so the crystal may be unstable against one.", "The hull is built from a list of measured and predicted phases of these elements, in the same method. Most of those were relaxed by a learned potential and then loosely by DFT, which in a few left the potential's cell as it was.", "In our tests the cohesive energies of 22 transition metals missed by 0.4 eV per atom on average, and a compound carries its elements' errors in proportion.", "The states at the Fermi level are averaged over about 0.1 eV.", "A label such as Cu1 counts that element's sites, in the structure's order.", "The formation energy is relative to bcc Ba, fcc Cu and hcp Zn.", "Our list of phases has no other structure of this formula, so none was compared."], "values": {"formation_energy_eV_per_atom": -0.135, "energy_above_hull_meV_per_atom": 3, "cohesive_energy_eV_per_atom": 2.91, "band_gap_eV": 0.0, "states_at_fermi_level_per_eV_per_atom": 0.42, "unenhanced_sommerfeld_coefficient_mJ_per_K2_per_mol_of_atoms": 1.0, "density_g_per_cm3": 6.98, "volume_Å3_per_atom": 18.19, "magnetic_order": "none", "dimensions_of_bonding": 3, "is_polar": false, "nearest_neighbours_Å": {"Cu–Zn": 2.52, "Cu–Cu": 2.55, "Ba–Cu": 3.22}, "neighbours": {"Ba": "11 Cu (9 at 3.22 to 3.33 and 2 at 3.93 Å), 8 Zn (4 at 3.62 and 4 at 3.63 Å) and 2 Ba at 3.84 Å", "Cu1": "4 Cu (2 at 2.55 and 2 at 2.88 Å), 4 Zn at 2.55 Å and 3 Ba (2 at 3.28 and 1 at 3.30 Å)", "Cu2": "4 Zn (2 at 2.52 and 2 at 2.53 Å), 3 Cu (1 at 2.55 and 2 at 2.81 Å) and 4 Ba (1 at 3.22, 2 at 3.33 and 1 at 3.93 Å)", "Zn": "6 Cu (2 at 2.52, 2 at 2.53 and 2 at 2.55 Å), 2 Zn at 2.58 Å and 4 Ba (2 at 3.62 and 2 at 3.63 Å) [distorted icosahedron]"}, "lowest_mixture_of_other_formulas": [{"formula": "BaCu2Zn3", "space_group": "Cmcm", "share_of_atoms": 0.5, "formation_energy_eV_per_atom": -0.19, "structure_is_from": "Alexandria"}, {"formula": "BaCu2Zn", "space_group": "R-3m", "share_of_atoms": 0.333, "formation_energy_eV_per_atom": -0.129, "structure_is_from": "Alexandria"}, {"formula": "Cu", "share_of_atoms": 0.167}], "energy_above_that_mixture_meV_per_atom": 3}, "structure": {"cell": {"a": 10.361, "b": 8.176, "c": 5.155}, "sites": [["Ba", "4c", 0, 0.1743, 0.25], ["Cu", "4c", 0, 0.5783, 0.25], ["Cu", "8g", 0.1976, 0.7643, 0.25], ["Zn", "8e", 0.2963, 0, 0]], "relaxed_in": "r²SCAN", "before_relaxation": {"source": "a calculated one from the Alexandria database", "space_group": "Cmcm", "cell": {"a": 10.47, "b": 8.34, "c": 5.211}, "sites": [["Ba", "4c", 0, 0.1764, 0.25], ["Cu", "4c", 0, 0.5767, 0.25], ["Cu", "8g", 0.1965, 0.7648, 0.25], ["Zn", "8e", 0.2946, 0, 0]]}}, "notes_on_the_results": {"notes": ["The relaxed crystal is itself among the listed phases, one from Alexandria.", "No lower state came from starting with parallel spins."]}, "run_times": {"relaxation_and_ground_state": ["The learned potential PET-MAD, first guess at the structure, which DFT may not use (12 atoms): 16 s on 4 vCPUs (AMD EPYC).", "r²SCAN single point, 4 runs (12 atoms): from 15 s (48 k-points, spin-polarised) to 26 s (180 k-points, spin-polarised, light settings) on 4 vCPUs (AMD EPYC), summing to 78 s.", "r²SCAN single point (12 atoms, 448 k-points): 12 s on 16 vCPUs (AMD EPYC).", "r²SCAN relaxation, 2 runs (12 atoms): 12 s (192 k-points, 5 steps) and 19 s (448 k-points, 4 steps) on 16 vCPUs (AMD EPYC).", "r²SCAN single point with band energies (12 atoms, 200 k-points, bands at 185 k-points): 16 s on 16 vCPUs (AMD EPYC).", "Together these used 22 vCPU-minutes."]}}